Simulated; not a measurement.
{"formula": "InCrTe4", "space_group": "C2/m", "property": "one free layer's structure and bands, and the energy to peel it off the crystal", "method": {"name": "r²SCAN+rVV10", "program": "dft", "known_error": "Layers with moments or a Hubbard U are all but untested against measurement, and in our tests of r²SCAN+rVV10 on others its exfoliation energies lay within the wide scatter of measurements for three crystals and 35% under the one measurement for a fourth, and of gapless layers only graphene has been compared, whose work function it put 0.3 eV too low."}, "notes": ["Energies are for each Å² that the layer has in the crystal.", "The layer's values leave out spin–orbit coupling.", "The free layer keeps the order of spins that it has within the crystal, though the crystal as a whole is antiferromagnetic, and no other was tried.", "r²SCAN can give a metal moments that the real one lacks, so the layer's may be false, and so may the bands that it has with them.", "The shortest contact between the crystal's layers is Te–Te.", "The layer was relaxed with about 14 Å of vacuum between its images, keeping its symmetry, and wasn't tested for distortions or unstable vibrations. Its cell is converged to about 0.3% by its stress, with any steps made between relaxations in fixed cells.", "The space group and the ground state are the bulk crystal's, as are the sizes of the errors in the later notes, though their warnings about the method hold for the layer too.", "The remaining notes are on the crystal's structure and ground state.", "r²SCAN+rVV10 can give a metal moments that are too large, or that the real one lacks, and can choose the wrong order."], "caution": "Some of these results are doubtful; see the notes after them.", "values": {"exfoliation_energy_meV_per_Å2": 24.5, "exfoliation_energy_meV_per_atom": 122, "exfoliation_energy_without_relaxing_the_layer_meV_per_Å2": 38.6, "layer_band_gap_eV": 0.0, "layer_states_at_fermi_level_per_eV_per_atom": 0.5, "layer_work_function_eV": 5.44, "layer_magnetic_order": "ferromagnetic", "layer_net_moment_μB_per_formula_unit": 2.45, "layer_thickness_between_outermost_nuclei_Å": 3.65, "layer_strain_when_freed_percent": {"least": -7.8, "greatest": -6.8}, "layer_spacing_in_the_crystal_Å": 5.64, "shortest_contact_between_layers_Å": 3.3}, "structure": {"free_layer": {"layer_group_in_its_standard_setting": "p2/m11", "cell": {"a": 3.805, "b": 6.757, "gamma": 90.0}, "columns": ["element", "x", "y", "height_Å", "moment_within_its_sphere_μB"], "atoms": [["In", 0.0, 0.0, 0.0, 0.02], ["Cr", 0.5, 0.5, 0.0, 2.98], ["Te", 0.5, 0.7959, -1.823, -0.11], ["Te", 0.0, 0.3522, -1.666, -0.12], ["Te", 0.0, 0.6478, 1.666, -0.12], ["Te", 0.5, 0.2041, 1.823, -0.11]], "relaxed_in": "r²SCAN+rVV10"}, "bulk_crystal": {"cell": {"a": 13.334, "b": 4.082, "c": 7.328, "beta": 122.26}, "sites": [["In", "2a", 0, 0, 0], ["Cr", "2d", 0, 0.5, 0.5], ["Te", "4i", 0.1299, 0, 0.7785], ["Te", "4i", 0.3576, 0, 0.6668]], "relaxed_in": "r²SCAN+rVV10", "starting_structure": "a calculated one from the Alexandria database"}}, "ground_state": {"method": "r²SCAN+rVV10", "program": "dft", "energy_above_hull_meV_per_atom": 98, "magnetic_order": "antiferromagnetic"}, "notes_on_the_results": {"notes": ["The layer's energy falls unusually far as it relaxes. That may mean that its electrons have settled in another state than the crystal's, and then its values are false."]}, "run_times": {"this_property": ["r²SCAN+rVV10 single point, 14 runs (spin-polarised): from 14 s (6 atoms, 120 k-points, cell with vacuum) to 2.4 min (12 atoms, 672 k-points) on 16 vCPUs (AMD EPYC), summing to 22 min.", "r²SCAN+rVV10 relaxation in a fixed cell, 9 runs (6 atoms, 112 k-points, spin-polarised, cell with vacuum): from 18 s (4 steps) to 38 s (6 steps) on 16 vCPUs (AMD EPYC), summing to 3.8 min.", "r²SCAN+rVV10 single point with band energies (6 atoms, 120 k-points, bands at 162 k-points, spin-polarised, cell with vacuum): 27 s on 16 vCPUs (AMD EPYC).", "Together these used 7.1 vCPU-hours."]}}